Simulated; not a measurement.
{"formula": "Pd3BiSb2", "space_group": "Cmcm", "property": "Mössbauer parameters", "of": {"nucleus": "121Sb"}, "method": {"name": "r²SCAN", "program": "dft", "known_error": "In our tests its isomer shifts missed 16 measured ones by 0.5 mm/s on average, and its quadrupole couplings missed 83 measured ones of various elements, three of them Sb's, by 10% in the median."}, "notes": ["The parameters are for atoms at rest. Velocities are for the γ ray of 37.13 keV. The coupling is eQVzz, for the ground level's tabulated quadrupole moment Q of −543 mb (Stone, IAEA, INDC(NDS)-0833, 2021).", "The isomer shift is against InSb, from the density at the nucleus by a straight line that is fitted to the measured shifts of 16 sites. In our tests that line put InSb itself at +0.47 mm/s, and not at zero. How well it ranks similar crystals hasn't been tested.", "Spin–orbit coupling is left out, which can move the gradients at and beside Bi and Sb. In our tests it moved some heavy elements' by next to nothing, and Bi's in Bi₂Se₃ by over half."], "caution": "Some of these results are doubtful; see the notes after them.", "structure": {"cell": {"a": 12.437, "b": 7.222, "c": 5.683}, "sites": [["Pd", "4a", 0, 0, 0], ["Pd", "8e", 0.3212, 0, 0], ["Bi", "4c", 0, 0.3405, 0.25], ["Sb", "8g", 0.1625, 0.8272, 0.25]], "relaxed_in": "r²SCAN", "starting_structure": "a guess, made by putting other elements into another crystal's structure, and relaxing or resizing it with learned potentials"}, "values": {"sites": {"Sb": {"isomer_shift_mm_per_s": -0.6, "quadrupole_coupling_mm_per_s": -1.39, "Vzz_1e21_V_per_m2": 3.17, "asymmetry": 0.36, "Vzz_axis": "along c"}}}, "ground_state": {"method": "r²SCAN", "program": "dft", "energy_above_hull_meV_per_atom": 1, "magnetic_order": "none"}, "notes_on_the_results": {"notes": ["At Sb, a coarser mesh of k-points changes the quadrupole coupling by 0.28 mm/s.", "By Löwdin's projections, Sb's valence shell holds 1.70 s and 3.29 p electrons, of which the p orbital along the axis of Vzz holds 1.08 electrons, and the two across it 1.10 each on average. These counts move charge from anions to cations, so they compare only between sites with like neighbours, and to about 0.03 electron. In our tests an imbalance of under 0.2 electron followed the gradient poorly. In a few test crystals an s electron was worth about −19 mm/s of shift, and a p electron +1."]}, "run_times": {"this_property": ["r²SCAN single point with electric field gradients, 2 runs (12 atoms): 12 s (360 k-points) and 15 s (756 k-points) on 16 vCPUs (AMD EPYC).", "r²SCAN single point (12 atoms, 360 k-points): 15 s on 16 vCPUs (AMD EPYC).", "Together these used 11 vCPU-minutes."]}}